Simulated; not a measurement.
{"formula": "Ba2Ag3InBi4", "space_group": "P-4m2", "property": "electric field gradients and quadrupole couplings", "method": {"name": "r²SCAN+rVV10", "program": "dft", "known_error": "In our tests on 74 crystals, 83 quadrupole couplings of various elements lay typically 10% from the measured ones, and within 25% four times in five, though small ones can be far off."}, "notes": ["The gradients are for atoms at rest. Vzz is the tensor's principal value of largest size. A coupling is the size of eQVzz/h, for the isotope's tabulated quadrupole moment Q (Stone, IAEA, INDC(NDS)-0833, 2021, and for Bi arXiv:2503.19488). A site's number counts its element's sites in the structure's order. The gradients are calculated with harder PAW data than usual, which can change the gradients at elements other than Bi by about a tenth.", "Spin–orbit coupling is left out, which can move the gradients at and beside In and Bi. In our tests it moved some heavy elements' by next to nothing, and Bi's in Bi₂Se₃ by over half."], "caution": "Some of these results are doubtful; see the notes after them.", "structure": {"cell": {"a": 5.084, "c": 11.666}, "sites": [["Ba", "2g", 0, 0.5, 0.2552], ["Ag", "1a", 0, 0, 0], ["Ag", "2g", 0, 0.5, 0.6237], ["In", "1b", 0.5, 0.5, 0], ["Bi", "1c", 0.5, 0.5, 0.5], ["Bi", "1d", 0, 0, 0.5], ["Bi", "2g", 0, 0.5, 0.8639]], "relaxed_in": "r²SCAN+rVV10", "starting_structure": "a calculated one from the Alexandria database"}, "values": {"sites": {"Ba": {"Vzz_1e21_V_per_m2": 1.34, "asymmetry": 0.2, "isotope": "137Ba", "quadrupole_coupling_size_MHz": 7.65, "highest_NQR_line_MHz": 3.85}, "Ag1": {"Vzz_1e21_V_per_m2": -0.99, "asymmetry": 0.0}, "Ag2": {"Vzz_1e21_V_per_m2": -1.94, "asymmetry": 0.28}, "In": {"Vzz_1e21_V_per_m2": -8.85, "asymmetry": 0.0, "isotope": "115In", "quadrupole_coupling_size_MHz": 165, "highest_NQR_line_MHz": 27.5}, "Bi1": {"Vzz_1e21_V_per_m2": -65.7, "asymmetry": 0.0, "Vzz_axis": "along c", "isotope": "209Bi", "quadrupole_coupling_size_MHz": 671, "highest_NQR_line_MHz": 112}, "Bi2": {"Vzz_1e21_V_per_m2": -66.5, "asymmetry": 0.0, "Vzz_axis": "along c", "isotope": "209Bi", "quadrupole_coupling_size_MHz": 679, "highest_NQR_line_MHz": 113}, "Bi3": {"Vzz_1e21_V_per_m2": 32.0, "asymmetry": 0.5, "Vzz_axis": "at right angles to c", "isotope": "209Bi", "quadrupole_coupling_size_MHz": 327, "highest_NQR_line_MHz": 53.3}}}, "ground_state": {"method": "r²SCAN+rVV10", "program": "dft", "energy_above_hull_meV_per_atom": 52, "magnetic_order": "none"}, "notes_on_the_results": {"notes": ["By Löwdin's projections, Bi1's p orbital along the axis of Vzz holds 1.40 electrons, and the two across it 1.10 each on average; Bi2's p orbital along the axis of Vzz holds 1.41 electrons, and the two across it 1.10 each on average; Bi3's p orbital along the axis of Vzz holds 1.08 electrons, and the two across it 1.33 each on average. These counts move charge from anions to cations, so they compare only between sites with like neighbours, and to about 0.03 electron. In our tests such counts followed large changes of a gradient, but not always those of about 10%.", "At Ba, Ag1, Ag2 and In, a coarser mesh of k-points may change the gradient by up to a quarter, or by 0.04 × 10²¹ V/m² where it is small."]}, "run_times": {"this_property": ["r²SCAN+rVV10 single point with electric field gradients, 2 runs (10 atoms, 800 eV cutoff): 63 s (648 k-points) and 2.1 min (1,280 k-points) on 16 vCPUs (Intel Xeon).", "r²SCAN+rVV10 single point (10 atoms, 294 k-points): 33 s on 4 vCPUs (AMD EPYC).", "Together these used 53 vCPU-minutes."]}}